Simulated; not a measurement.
{"formula": "GaAm3O6", "space_group": "Cmc2_1", "property": "Bader charges", "method": {"name": "r²SCAN, with Bader's analysis of the density", "program": "our DFT code", "known_error": "In our tests on over 100 crystals, our DFT code's and VASP's mean charges of an element differed by 0.01 e in the median, and by about 0.3 e at most, in perchlorates, where our DFT code's match a calculation with all the electrons."}, "notes": ["A Bader charge is not an oxidation state: in a salt it's usually smaller, and in an alloy it also counts how the atoms share the space.", "Our own script averages the atoms' charges, and gives any maximum of the density on a bond between two like atoms of a non-metal or metalloid to those atoms.", "The values leave out spin–orbit coupling.", "The remaining notes are on the crystal's structure and ground state.", "Nearly all the compounds of Am from which the hull is built are copies of like elements' compounds, so a missing competing phase is likelier than usual.", "A partly filled 5f shell has several states in r²SCAN, and a calculation can end in one that is up to 0.1 eV per atom above the lowest, with another gap and another ranking of the magnetic orders. In our tests against measurement, r²SCAN bound trivalent americium too weakly, by about 0.8 eV for each Am atom, and tetravalent by 0.4. So it can make americium divalent where it really isn't.", "The ground state's moments on americium are the spins alone, without the orbital moments that spin–orbit coupling brings. In trivalent americium, the usual kind, the orbital moment cancels the spin, so americium may really have no moment.", "r²SCAN puts the filled 5f levels of americium too high and the empty ones too low, so the real gap may be much wider than r²SCAN's, as it was by 1.5 to 2 eV in our tests of three dioxides.", "The ground state's two gaps alone don't show whether spin–orbit coupling has inverted the bands.", "With spin–orbit coupling a gap in r²SCAN is usually too narrow, unless the bands are inverted, so it needn't be nearer the real one than the gap without.", "r²SCAN can choose the wrong magnetic order, or give one to a crystal that really has none."], "structure": {"cell": {"a": 9.13, "b": 11.497, "c": 5.555}, "sites": [["Ga", "4a", 0, 0.1911, 0], ["Am", "4a", 0, 0.3938, 0.4239], ["Am", "8b", 0.1927, 0.1058, 0.4622], ["O", "4a", 0, 0.0417, 0.1289], ["O", "4a", 0, 0.2141, 0.6733], ["O", "8b", 0.1525, 0.262, 0.1724], ["O", "8b", 0.1591, 0.4848, 0.6948]], "relaxed_in": "r²SCAN", "starting_structure": "a guess, made by putting other elements into another crystal's structure, with its cell estimated from like compounds, by learned potentials and a fit to DFT's volumes"}, "values": {"mean_charges_e": {"Ga": 1.84, "Am": 2.07, "O": -1.34}, "mean_basin_volumes_Å3": {"Ga": 9.4, "Am": 17.7, "O": 13.9}}, "ground_state": {"method": "r²SCAN", "program": "our DFT code", "energy_above_hull_meV_per_atom": 0, "magnetic_order": "ferromagnetic"}, "run_times": {"this_property": ["Our DFT code, r²SCAN single point with Bader charges (20 atoms, 128 k-points, spin-polarised): 1.9 min on 16 vCPUs (Intel Xeon)."]}}